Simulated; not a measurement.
{"formula": "TlH2F3", "space_group": "C2/c", "property": "electric field gradients and quadrupole couplings", "method": {"name": "r²SCAN", "program": "dft", "known_error": "In our tests on 74 crystals, 83 quadrupole couplings of various elements lay typically 10% from the measured ones, and within 25% four times in five, though small ones can be far off."}, "notes": ["The gradients are for atoms at rest. Vzz is the tensor's principal value of largest size. A coupling is the size of eQVzz/h, for the isotope's tabulated quadrupole moment Q (Stone, IAEA, INDC(NDS)-0833, 2021). A site's number counts its element's sites in the structure's order.", "Spin–orbit coupling is left out, which can move the gradients at and beside Tl. In our tests it moved some heavy elements' by next to nothing, and Bi's in Bi₂Se₃ by over half.", "We haven't compared a gradient at Tl with measurement, so the known error doesn't cover it.", "Our tests had no ²H.", "The remaining notes are on the crystal's structure and ground state.", "Without spin–orbit coupling, the gap in r²SCAN of a halide of Tl or Pb is typically about 10% too narrow.", "With spin–orbit coupling a gap in r²SCAN is usually too narrow, so it needn't be nearer the real one than the gap without."], "caution": "The crystal's structure or ground state is in some doubt; see the notes after the results.", "structure": {"cell": {"a": 8.971, "b": 6.541, "c": 7.754, "beta": 137.04}, "sites": [["Tl", "4e", 0, 0.0861, 0.25], ["H", "8f", 0.0985, 0.3733, 0.7213], ["F", "4e", 0, 0.504, 0.25], ["F", "8f", 0.183, 0.272, 0.7194]], "relaxed_in": "r²SCAN", "starting_structure": "a calculated one from the Alexandria database"}, "values": {"sites": {"Tl": {"Vzz_1e21_V_per_m2": 6.3, "asymmetry": 0.15}, "H": {"Vzz_1e21_V_per_m2": 1.72, "asymmetry": 0.05, "Vzz_axis": "towards a neighbouring F", "isotope": "2H", "quadrupole_coupling_size_MHz": 0.119, "highest_NQR_line_MHz": 0.091}, "F1": {"Vzz_1e21_V_per_m2": -6.53, "asymmetry": 0.63}, "F2": {"Vzz_1e21_V_per_m2": 15.9, "asymmetry": 0.1}}}, "ground_state": {"method": "r²SCAN", "program": "dft", "energy_above_hull_meV_per_atom": 2, "magnetic_order": "none"}, "notes_on_the_results": {"notes": ["Among the atoms of H, Vzz lies along 2 different directions.", "The remaining notes are on the crystal's structure and ground state.", "The crystal's relaxation moved far from the starting structure."]}, "run_times": {"this_property": ["r²SCAN single point with electric field gradients (12 atoms, 240 k-points): 9 s on 4 vCPUs (AMD EPYC)."]}}